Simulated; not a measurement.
{"formula": "La2Mg4CoRh", "space_group": "Amm2", "property": "plasma frequency and Fermi velocity", "method": {"name": "r²SCAN", "program": "The DFT code and BoltzTraP2 26.3.1", "known_error": "In our tests on 28 metals, its plasma frequencies missed the measured ones by 13% in the median and were mostly too high, most of all in the magnets Fe and FeSn, at 1.7 and 2.6 times the measured."}, "notes": ["BoltzTraP2 interpolated the bands from 1340 irreducible k-points. The sums over the Fermi surface are at 300 K, without spin–orbit coupling. The plasma frequency is Drude's, unscreened. All electrons are taken to have one mean free path λ, which isn't calculated. Correlations that make electrons heavier are left out.", "These are the figures of the magnetic order that is given, and can change much with that order.", "The remaining notes are on the crystal's structure and ground state.", "r²SCAN puts the magnetic metals Cr, Fe and Co too low in energy beside many of their compounds, so one that has been made can seem unstable, most of all where that element is among its competing phases.", "r²SCAN can give a metal moments that are too large, or that the real one lacks, and can choose the wrong order."], "caution": "The crystal's structure or ground state is in some doubt; see the notes after the results.", "values": {"plasma_frequency_eV": 2.9, "rms_fermi_velocity_1e5_m_per_s": 3.56, "resistivity_times_mean_free_path_1e-16_ohm_m2": 22.6, "lowest_plasma_frequency_eV": 2.36, "highest_plasma_frequency_eV": 3.6, "resistivity_times_mean_free_path_along_best_axis_1e-16_ohm_m2": 15.7, "resistivity_times_mean_free_path_along_worst_axis_1e-16_ohm_m2": 30.5, "spin_polarisation_of_current_percent": 11}, "structure": {"cell": {"a": 8.625, "b": 4.142, "c": 10.355}, "sites": [["La", "2a", 0, 0, 0], ["La", "2b", 0.5, 0, 0.1246], ["Mg", "4c", 0.1969, 0, 0.7171], ["Mg", "4c", 0.3071, 0, 0.4049], ["Co", "2a", 0, 0, 0.2857], ["Rh", "2b", 0.5, 0, 0.8333]], "relaxed_in": "r²SCAN", "starting_structure": "a calculated one from the Open Quantum Materials Database"}, "ground_state": {"method": "r²SCAN", "program": "dft", "energy_above_hull_meV_per_atom": 64, "magnetic_order": "ferromagnetic", "kind_of_order_is_decided_in_this_method": false}, "notes_on_the_results": {"notes": ["The plasma frequency is 3.60 eV along b, 2.59 along a and 2.36 along c, with a root mean square of 2.90.", "The resistivity times λ is 15.7 × 10⁻¹⁶ Ω m² along b, 27.4 along a and 30.5 along c, with a harmonic mean of 22.6.", "The mean plasma frequency is 2.16 eV for the majority spin and 1.94 eV for the minority spin, which add in squares. In these sums the two spins have 0.25 and 0.34 states per eV and atom, with root-mean-square velocities of 4.08 and 3.12 × 10⁵ m/s. With one relaxation time, the current's spin polarisation is 11%, in favour of the majority spin.", "The remaining notes are on the crystal's structure and ground state.", "The magnetic order is undecided, since the lowest states are too close to rank with confidence."]}, "run_times": {"this_property": ["r²SCAN single point with band energies, 8 runs (8 atoms, 576 k-points, spin-polarised): from 37 s (bands at 88 k-points) to 69 s (bands at 670 k-points) on 16 vCPUs (AMD EPYC), summing to 7.3 min.", "BoltzTraP2, band interpolation and Boltzmann transport, 4 runs (8 atoms, 10 bands): from 5 s (88 irreducible k-points) to 13 s (1,340 irreducible k-points) on 4 vCPUs (AMD EPYC), summing to 28 s.", "Together these used 2.0 vCPU-hours."]}}